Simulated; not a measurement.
{"formula": "Cs3Ba2UTe6", "space_group": "C2/m", "property": "altermagnetism and spin splitting", "method": {"name": "r²SCAN+rVV10", "program": "dft", "known_error": "Its classing of a given order agreed with a second analysis for all 137 antiferromagnets in our tests, so it is as sure as the calculated order and structure."}, "notes": ["These values belong to the calculated collinear order, which may well not be the real one, and another order would have others.", "In the calculated order, spins are opposed in all of the U–U pairs at 8.43 Å and in none at 8.46 Å. The real crystal's pattern can be another.", "The values leave out spin–orbit coupling.", "The remaining notes are on the crystal's structure and ground state.", "A partly filled 5f shell has several states in r²SCAN, and a calculation can end in one that is up to 0.1 eV per atom above the lowest, with another gap and another ranking of the magnetic orders.", "The moments on uranium are the spins alone, without the orbital moment, which opposes the spin and is usually as large or larger. The real moments on uranium, and their order, may be quite different, or they may vanish.", "With moments on an open 5f shell, the gap in r²SCAN+rVV10 was typically one to two thirds of HSE06's in our tests, both without spin–orbit coupling, which may narrow them.", "r²SCAN+rVV10 can choose the wrong magnetic order, or give one to a crystal that really has none."], "structure": {"cell": {"a": 8.462, "b": 14.577, "c": 9.179, "beta": 107.77}, "sites": [["Cs", "2a", 0, 0, 0], ["Cs", "4g", 0, 0.3212, 0], ["Ba", "4h", 0, 0.165, 0.5], ["U", "2d", 0, 0.5, 0.5], ["Te", "4i", 0.278, 0, 0.7046], ["Te", "8j", 0.2126, 0.353, 0.6986]], "relaxed_in": "r²SCAN+rVV10", "starting_structure": "a calculated one from the Alexandria database"}, "values": {"is_altermagnet": false, "largest_spin_moment_within_a_sphere_μB": 1.69}, "ground_state": {"method": "r²SCAN+rVV10", "program": "dft", "energy_above_hull_meV_per_atom": 11, "magnetic_order": "antiferromagnetic"}, "notes_on_the_results": {"notes": ["It isn't an altermagnet, since a translation takes one spin's atoms to the other's, which makes the two spins' bands the same at every k-point. None of the orders that were searched is one."]}}